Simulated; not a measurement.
{"formula": "Na2ZnSiO4", "space_group": "Pc", "property": "relaxed structure and formation energy", "method": {"name": "r²SCAN", "program": "dft", "known_error": "On oxides and halides in our tests, it missed measured formation enthalpies by 0.07 eV per atom and volumes by 1% on average. Its competing phases and elements may have used any of our builds. Put on one zero, their energies agreed within 0.13 meV per atom in nine of ten, but about one magnetic run in fifty ended in another state."}, "notes": ["The hull is built from a list of measured and predicted phases of these elements, in the same method. Most of those were relaxed by a learned potential and then loosely by DFT, which in a few left the potential's cell as it was.", "A label such as Na1 counts that element's sites, in the structure's order.", "The formation energy is relative to bcc Na, hcp Zn, diamond Si and O₂ molecules.", "The gap in r²SCAN is typically 20 to 30% too narrow, by our tests."], "values": {"formation_energy_eV_per_atom": -2.345, "energy_above_hull_meV_per_atom": 0, "cohesive_energy_eV_per_atom": 4.8, "band_gap_eV": 3.88, "gap_is_direct": false, "least_direct_gap_eV": 4.07, "density_g_per_cm3": 3.39, "volume_Å3_per_atom": 12.46, "magnetic_order": "none", "dimensions_of_bonding": 3, "is_polar": true, "nearest_neighbours_Å": {"Si–O": 1.63, "Zn–O": 1.94, "Na–O": 2.24}, "neighbours": {"Na1": "5 O (4 at 2.24 to 2.31 and 1 at 3.00 Å) [2 more O at 3.39 to 3.44 Å]", "Na2": "5 O (4 at 2.30 to 2.35 and 1 at 2.97 Å) [2 more O at 3.46 to 3.51 Å]", "Zn": "4 O at 1.94 to 1.97 Å [ZnO₄ tetrahedron]", "Si": "4 O (1 at 1.63 and 3 at 1.64 Å) [SiO₄ tetrahedron]", "O1 and O2": "1 Si at 1.63 to 1.64 Å, 1 Zn at 1.94 to 1.96 Å (Si–O–Zn 128°) and 2 Na at 2.24 to 2.33 Å", "O3 and O4": "1 Si at 1.64 Å, 1 Zn at 1.95 to 1.97 Å (Si–O–Zn 127°) and 3 Na (2 at 2.27 to 2.35 and 1 at 2.97 to 3.00 Å)"}, "shortest_distances_of_other_pairs_Å": {"Na–Zn": 3.17, "Na–Si": 3.17, "Na–Na": 3.19, "Zn–Si": 3.22}, "lowest_mixture_of_other_formulas": [{"formula": "Na2SiO3", "space_group": "Cmc2_1", "share_of_atoms": 0.75, "formation_energy_eV_per_atom": -2.555, "structure_is_from": "the Materials Project"}, {"formula": "ZnO", "space_group": "P6_3mc", "share_of_atoms": 0.25, "formation_energy_eV_per_atom": -1.636, "structure_is_from": "the Materials Project"}], "energy_above_that_mixture_meV_per_atom": -19}, "measured": ["Measured at an unlisted temperature: a = 5.240 Å, b = 5.440 Å, c = 8.753 Å and β = 126.67° (Joubert-Bettan et al., Journal of Solid State Chemistry, 1969; COD 1009030). The relaxed volume is 0.3% smaller. In the measured cell, the relaxed fractional coordinates put every atom within 0.16 Å of its measured place.", "Measured: density 3.4 g/cm³ (single crystal).", "Measured: volume 12.51 Å³/atom (diffraction)."], "structure": {"cell": {"a": 5.234, "b": 5.447, "c": 8.751, "beta": 126.93}, "sites": [["Na", "2a", 0, 0.1836, 0], ["Na", "2a", 0.2597, 0.3223, 0.7552], ["Zn", "2a", 0.496, 0.188, 0.5058], ["Si", "2a", 0.7392, 0.3128, 0.2532], ["O", "2a", 0.0711, 0.2092, 0.4471], ["O", "2a", 0.4563, 0.2896, 0.28], ["O", "2a", 0.6291, 0.1584, 0.0613], ["O", "2a", 0.7904, 0.3976, 0.7258]], "relaxed_in": "r²SCAN", "before_relaxation": {"source": "a measured one from the Crystallography Open Database", "space_group": "Pc", "cell": {"a": 5.24, "b": 5.44, "c": 8.753, "beta": 126.67}, "sites": [["Na", "2a", 0, 0.177, 0], ["Na", "2a", 0.241, 0.305, 0.741], ["Zn", "2a", 0.496, 0.192, 0.498], ["Si", "2a", 0.737, 0.312, 0.24], ["O", "2a", 0.068, 0.221, 0.43], ["O", "2a", 0.476, 0.311, 0.281], ["O", "2a", 0.611, 0.154, 0.051], ["O", "2a", 0.781, 0.399, 0.719]]}}, "notes_on_the_results": {"notes": ["DFT reaches this structure both by itself and after a learned potential has taken the relaxation's first steps. No distortion of lower symmetry was looked for, except any that an order of spins or orbitals brings, so the crystal may be unstable against one.", "Through its 5 O, each Na shares edges with 2 Na, 1 Zn and 1 Si, and corners with 4 Na (Na–O–Na 91 to 160°), 3 Zn and 3 Si. Through its 4 O, Zn shares edges with 2 Na, and corners with 6 Na and 4 Si. Through its 4 O, Si shares edges with 2 Na, and corners with 6 Na and 4 Zn.", "Another structure of this formula, one from the Materials Project in space group Pna2_1, lies 4 meV per atom above the crystal, which counts as a tie, and has nearly the same volume.", "The relaxed crystal is itself among the listed phases, one from the Materials Project, and the Materials Project or the COD lists a sample in its space group.", "No moments survive from a start with parallel spins.", "The band gap is indirect, from the zone-boundary point k = (0, 0.5, 0) to Γ. The least direct gap lies at Γ. Here k is in the reciprocal axes of the conventional cell."]}, "run_times": {"relaxation_and_ground_state": ["r²SCAN single point, 3 runs (16 atoms): from 12 s (54 k-points, spin-polarised) to 20 s (200 k-points) on 4 vCPUs, summing to 51 s.", "r²SCAN relaxation, 2 runs (16 atoms): 11 s (54 k-points, 4 steps) and 11 s (36 k-points, 5 steps) on 4 vCPUs (AMD EPYC 9R45).", "r²SCAN single point with band energies, 2 runs (16 atoms, 54 k-points): 29 s (bands at 103 k-points) and 45 s (bands at 25 k-points) on 4 vCPUs.", "Together these used 9.8 vCPU-minutes."]}}